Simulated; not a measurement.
{"formula": "YPdBi", "space_group": "F-43m", "property": "point defect", "of": {"defect": "interstitial H"}, "method": {"name": "DD-RSH-CAM supercell at one k-point, with the atoms held where r²SCAN left them after a search in PBEsol, and corrected for its size", "program": "VASP 6.6.1, with our DFT code for the band gap and the permittivities, and pydefect 0.10.1 for the correction", "known_error": "Hydrogen's levels were 0.13 eV from measured ones on average in eight semiconductors."}, "notes": ["Those differ slightly, which adds to the error of any difference between the runs, and can by itself fail a check.", "Charges from +1 to −1 were calculated, in a supercell of 48 atoms whose images lie 11.6 Å apart. There, at one mean-value k-point, away from Γ, VASP relaxed eleven defect structures with PBEsol, and then, with r²SCAN, the best at each charge that the defect held. A relaxation stops, often at its first step in the second functional, once it is predicted to gain under 4 meV more in the first or 8 meV in the second, and that gain is counted. One that runs out of steps may have up to 50 meV left. The size correction (after Kumagai and Oba) uses a static permittivity of 19.9, from our DFT code's perturbation theory with r²SCAN. That functional gives this crystal a direct gap of only 0.18 eV, so the permittivity is a rough one, from a coarse k-mesh that avoids the points of high symmetry.", "This method can miss carriers that trap themselves on low-spin Co in its oxides, so it may miss one on Pd here, and a shallow level may in truth be deep.", "Only its likeliest places were calculated, so a lower one may have been missed. Only the nearest neighbours are listed, so longer bonds may be left out.", "The remaining notes are on the crystal's structure and ground state.", "The ground state's two gaps alone don't show whether spin–orbit coupling has inverted the bands.", "Without spin–orbit coupling, the gap in r²SCAN of a compound of Pb, Bi or Po can be far wider than the real one, as it is in PbTe and Bi₂Te₃.", "With spin–orbit coupling a gap in r²SCAN is usually too narrow, unless the bands are inverted, so it needn't be nearer the real one than the gap without."], "caution": "Some of these results are doubtful; see the notes after them.", "structure": {"cell": {"a": 6.686}, "sites": [["Y", "4a", 0, 0, 0], ["Pd", "4c", 0.25, 0.25, 0.25], ["Bi", "4b", 0.5, 0.5, 0.5]], "relaxed_in": "r²SCAN", "starting_structure": "a calculated one from the Materials Project"}, "values": {"host_band_gap_eV": 0.1, "stable_charges": [0, -1], "transition_levels": [{"charges": "0/-1", "above_valence_band_eV": 0.0, "below_conduction_band_eV": 0.1, "kind": "shallow acceptor"}]}, "ground_state": {"method": "r²SCAN", "program": "our DFT code", "energy_above_hull_meV_per_atom": 0, "magnetic_order": "none"}, "notes_on_the_results": {"notes": ["VASP then ran DD-RSH-CAM on three of the defect's structures and on the perfect cell, with the atoms held. Those are the states that were stable in r²SCAN or might become so, and the hybrid hasn't tested any other charge. The valence-band top is the perfect cell's highest level, moved by r²SCAN's step from its k-point to the true top, and the gap of 0.1 eV is DD-RSH-CAM's by our DFT code. These values leave out spin–orbit coupling, which narrows the ground state's gap by 0.12 eV. DD-RSH-CAM's share of exact exchange falls from 100% at short range to 4% at long range, which is the inverse of the crystal's electronic permittivity, and is half way between at 0.4 Å. Where a band edge is made of d levels whose shell isn't full, DD-RSH-CAM's gap can be far too wide: by 1 to 3 eV in the monoxides from MnO to NiO (Liu et al., 2020, J. Phys.: Condens. Matter 32, 015502). In our tests it is 0.7 eV too wide in TiO₂, whose shell is empty, and in LiCoO₂, whose cobalt has no moment, it is 6.5 eV where HSE06 gives 4.2.", "As the Fermi level rises through the gap, the defect's charge goes from 0 to −1. (0/−1) is shallow: no deeper state of its hole was found, and a hydrogen-like model with a calculated band mass of 0.26 free-electron masses binds it by under 0.01 eV. No positive state was found to be stable in the gap (though the crossing (+1/−1) lies only 0.21 eV inside the valence band).", "Counting from the valence-band top, the study from r²SCAN's energies, in HSE06's gap of 0.3 eV, has (0/−1) shallow, under 0.01 eV from the valence-band top by a hydrogen-like model.", "At a charge of −1, it has 4 Y at 2.64 to 2.74 Å and 4 Bi at 2.95 to 3.02 Å.", "In DD-RSH-CAM some of the charge is in a band at a charge of 0, so that state is left out.", "These further numbers aren't settled. A state at a charge of 0 isn't counted, since some of the charge is in a band. If it is counted, then by DD-RSH-CAM's own states, at +1, 0 and −1, (0/−1) lies 0.40 eV inside the valence band. The energy of so spread an electron depends on the cell. At its one k-point, the perfect crystal's lowest empty level lies 0.08 eV above the conduction-band bottom, and the electron gains up to 0.08 eV by exchange with itself.", "A shallow level's depth isn't the hybrid's own, since the model takes its mass and permittivity from the study in r²SCAN. The level (0/−1) lies so near the conduction-band bottom that the charge −1 may not be stable."]}, "run_times": {"this_property": ["Our DFT code, r²SCAN DFPT permittivity and Born charges with their ground state (3 atoms, 8×8×8 k-mesh, 13×13×13 k-mesh for the density and further k-points of its own for the field's response): 25 s on 4 vCPUs (AMD EPYC).", "Our DFT code, RPA@r²SCAN dielectric matrix at one q-point with its ground state (3 atoms, 2×2×2 k-mesh, 671 empty bands, 150 eV screening cutoff): 6 s on 4 vCPUs (AMD EPYC).", "Our DFT code, DD-RSH-CAM single point (3 atoms, 6×6×6 k-mesh): 11 s on 16 vCPUs (AMD EPYC).", "Our DFT code, DD-RSH-CAM's screened stand-in single point with band energies, 4 runs (3 atoms, 6×6×6 k-mesh): from 20 s (bands at 1 k-point) to 26 s (bands at 2 k-points) on 16 vCPUs (AMD EPYC), summing to 90 s.", "Our DFT code, r²SCAN single point (3 atoms, 5×5×5 k-mesh): 5 s on 4 vCPUs (AMD EPYC).", "Our DFT code, HSE06 single point with band energies, 4 runs (3 atoms, 6×6×6 k-mesh): from 14 s (bands at 1 k-point) to 19 s (bands at 2 k-points) on 16 vCPUs (AMD EPYC), summing to 68 s.", "Our DFT code, r²SCAN single point with band energies (3 atoms, 6×6×6 k-mesh, bands at 4 k-points): 6 s on 4 vCPUs (AMD EPYC).", "Our DFT code, r²SCAN DFPT permittivity and Born charges with their ground state (3 atoms, 5×5×5 k-mesh): 35 s on 4 vCPUs (AMD EPYC).", "Our DFT code, r²SCAN DFPT Γ-point phonons with their ground state (3 atoms, 5×5×5 k-mesh): 47 s on 4 vCPUs (AMD EPYC).", "pydefect, finite-size charge corrections, 13 runs: 2 s each on 4 vCPUs, summing to 26 s.", "Its runs, timed or not, include those on the perfect crystal, and the semilocal search for the defect's structures."]}}